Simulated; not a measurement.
{"step": "cyclo[CH(SiI)CHCHCHCH]* → cyclo[CH(Si)CHCHCHCH]* + I*", "face": "tetragonal MoSi₂(110)", "about": "Part of a network of reactions for the thermal atomic layer deposition of MoSi2 on itself. The slab was cut from the crystal at rev-vdW-DF2's lattice (a = 3.215, c = 7.867 Å), and is 6.8 Å thick, with its lowest 50% of atoms held and Mo and Si outermost. In rev-vdW-DF2 its surface energy is 8% above that of the lowest face that was tried, (112), at chemical potentials midway between those of the film's equilibria with its two neighbouring solids. In rev-vdW-DF2's tests of this slab with Cl, CO and an adatom, a finer k-mesh than the energies' moved an energy of adsorption by up to 0.005 eV (0.2%), a wider cell (where the site was the same) by 0.007 eV (0.3%), and more held layers by 0.04 eV (2.1%), where the percentages are of those energies' mean size. The film is taken to be this form of the crystal, though it may grow in another, or be amorphous.", "method": "Plane-wave PAW DFT in our DFT code. rev-vdW-DF2 made the structures and vibrations, from starts that learned potentials proposed, and r²SCAN+rVV10, optB88-vdW and RPBE are single points on those structures. optB88-vdW is close kin to rev-vdW-DF2, so their agreement shows little, and RPBE has no dispersion, so it binds large fragments too weakly. A star marks what is adsorbed. Each fragment is alone in its cell on a clean face, where a film that grows is crowded and rough. Energies are electronic, with no zero-point energy unless they say so. The slab is Mo28Si56, with its lowest 42 atoms held, in a cell of 1.25 nm² by 25 Å, with a dipole correction. Its k-mesh is 2×2 shifted for structures and 3×3 for energies, which are extrapolated from a Gaussian smearing of 0.2 eV. Each energy had a search for lower electronic states. rev-vdW-DF2's also tested for a magnet, and the other methods have spin only where it found one. Wavenumbers are with the slab held still, so by the reduced mass the stretch of a bond to one of its atoms is too low, by up to about half where that atom is much the lighter. Reactants and products are each at their lowest found, and apart, from runs that aren't among those timed here. Atoms count as bonded within 1.22 times the sum of their covalent radii plus 0.1 Å, and hollows of different stacking aren't told apart.", "search": "The learned potential PET-MAD began 18 scans and 40 guesses with the bonds half made, and refined the lowest, which it also tried at 24 other places. Another learned potential climbed from 32 copies of the lowest tops. DFT tried 4 of the lowest paths, and a lower one may exist. Moves between sites and conformers are taken to be faster than the step. One calculator jumped between all these structures, which is the likely cause of any warning on its trajectory's energy.", "known_errors": ["Against 15 barriers of small molecules on Ru, Rh, Ir and NiAl, derived from measurements (three are those of functionals that match molecular beams, one of them RPBE), the mean absolute error was 0.41 eV (46% of the mean size) in rev-vdW-DF2, 0.50 (55%) in r²SCAN+rVV10, 0.35 (39%) in optB88-vdW and 0.16 (18%) in RPBE. On average rev-vdW-DF2 put the 7 from the gas 0.56 eV (77%) too low, the 5 splittings on the surface 0.29 eV (31%) too low and the 3 recombinations 0.28 eV (22%) too high. In rev-vdW-DF2, 29 differences between them of over 0.2 eV (0.87 on average) were 58% off, and 86% had the right sign. So rev-vdW-DF2 missed our pass mark (0.2 eV and 25%, with differences under 50% off and 85% right in sign). RPBE met it. Trends between faces are barely tested. No measured case had a halogen, a precursor or a large ligand, or was on Mo or a silicide.", "A random 162 steps were searched again on PET-MAD alone, about three times as hard and from another seed. In rev-vdW-DF2 its top was over 0.1 eV lower (about 14% of a typical barrier) in 24, and that much higher in 11. Only 10 of the lower ones were converged saddles that lead to the products, and those were at most 0.5 eV lower.", "As a test of the program alone, VASP made r²SCAN+rVV10 single points on the same structures for 1099 steps of smaller fragments without spin. Its barriers differed from our DFT code's by a mean 0.004 eV (0.6% of their mean size), and by at most 0.03."], "outcome": "On the lowest proposed path DFT found no saddle, and its start relaxed straight to the products. The top is no stationary point: DFT relaxed it with its reacting coordinates held where PET-MAD's path was highest, and with springs on any other bond within the adsorbate that was about to part.", "top_above_the_reactants_eV": {"rev-vdW-DF2": 0.32, "r²SCAN+rVV10": 0.33, "optB88-vdW": 0.21, "RPBE": 0.01, "range": "0.32 eV, 147% of their mean size (0.12 eV without RPBE)"}, "reaction_energy_eV": {"rev-vdW-DF2": 0.3, "r²SCAN+rVV10": 0.24, "optB88-vdW": 0.17, "RPBE": -0.18, "range": "0.48 eV, 216% of their mean size (0.13 eV without RPBE)", "signs": "differ, but only by RPBE's"}, "rates": {"about": "By transition-state theory, at kT/h over the highest in free energy of the top and the two sides, with no tunnelling, diffusion or count of equivalent paths. Where two fragments meet, a constant is per site, and is to be multiplied by both coverages. The adsorbate's atoms vibrate harmonically on a rigid slab, with imaginary modes and those under 50 cm⁻¹ raised to that, which understates the entropy of what is loosely bound.", "°C": [200, 300, 400], "forward": {"rev-vdW-DF2_zero_point_change_to_the_top_eV": 0.01, "rev-vdW-DF2_prefactor_over_the_top_at_300_°C_per_s": "5.8e+13", "log10_rate_constant_per_s": {"rev-vdW-DF2": [10.2, 10.9, 11.4], "r²SCAN+rVV10": [10.1, 10.8, 11.3], "optB88-vdW": [11.4, 11.8, 12.2], "RPBE": [13.0, 13.1, 13.1], "range": [2.9, 2.3, 1.8], "range_without_RPBE": [1.3, 1.0, 0.9]}}, "backward": {"rev-vdW-DF2_zero_point_change_to_the_top_eV": -0.01, "rev-vdW-DF2_prefactor_over_the_top_at_300_°C_per_s": "1.8e+12", "log10_rate_constant_per_s": {"rev-vdW-DF2": [12.2, 12.2, 12.2], "r²SCAN+rVV10": [11.4, 11.6, 11.7], "optB88-vdW": [11.9, 12.0, 12.1], "RPBE": [9.8, 10.1, 10.4], "range": [2.4, 2.1, 1.8], "range_without_RPBE": [0.8, 0.6, 0.5]}}}, "in_rev-vdW-DF2": {"apart": {"cyclo[CH(SiI)CHCHCHCH]*": "I to 1 Mo; Si to 1 Mo and 1 Si; C to 1 Mo (×2); C to 1 Si (×2)", "I*": "I to 1 Mo", "cyclo[CH(Si)CHCHCHCH]*": "Si to 2 Mo and 2 Si; C to 1 Mo (×2)"}, "along_the_path": {"top": {"eV_against_the_top_on_the_structures_mesh": 0.0, "parting_I1–Si2_Å": 2.99, "bonded": "I to 1 Mo; Si to 1 Mo and 2 Si; C to 1 Mo"}, "after": {"eV_against_the_top_on_the_structures_mesh": -0.17, "parting_I1–Si2_Å": 3.8, "bonded": "I to 1 Mo; Si to 2 Mo and 2 Si; C to 1 Mo"}}, "at_the_top": {"bonds_to_the_slab_Å": {"I1–Mo(s)": [2.86], "Si2–Si(s)": [2.3, 2.49], "Si2–Mo(s)": [2.57], "C11–Mo(s)": [2.66]}, "own_bonds_Å": {"I1–Si2": 2.99, "Si2–C3": 1.94, "C3–C5": 1.48, "C5–C7": 1.36, "C7–C9": 1.46, "C3–C11": 1.5, "C9–C11": 1.39}, "bader_charge_e": -0.41, "bader_charges_e": {"I1": -0.4, "Si2": 0.63, "C3": -0.56, "C5": -0.04, "C7": -0.05, "C9": -0.1, "C11": -0.14}, "work_function_eV": {"clean": 4.45, "with_it": 4.31}, "d_band_centre_of_the_bonded_atoms_when_clean_eV": -0.11, "largest_move_of_a_slab_atom_Å": 0.23, "wavenumbers_cm-1": "38 49 66 86 103 112 131 168 198 234 285 438 557 669 725 753 781 806 869 898 914 943 982 1013 1052 1091 1190 1254 1351 1399 1508 2962 3108 3115 3126 3132", "structure_Å": "I1 0.00 0.00 2.67; Si2 -2.74 0.80 1.78; C3 -3.44 -0.32 3.22; H4 -2.82 -0.10 4.10; C5 -4.90 -0.18 3.41; H6 -5.38 0.73 3.77; C7 -5.53 -1.33 3.03; H8 -6.60 -1.51 3.06; C9 -4.53 -2.29 2.59; H10 -4.72 -3.36 2.47; C11 -3.27 -1.71 2.68; H12 -2.32 -2.25 2.72; Mo(s) 0.72 -0.38 -0.08; Si(s) -1.78 -0.03 -0.14; Si(s) -4.52 0.62 0.05; Mo(s) -2.71 2.61 -0.04; Mo(s) -3.60 -1.86 0.04"}}, "notes": ["Another path has a saddle in rev-vdW-DF2, at +0.30 eV from this top."], "run_times": ["a search for a fragment's poses with the learned potential PET-MAD (96 atoms): 780 s on 16 vCPUs (AMD EPYC).", "a search for a step's saddles with the learned potential PET-MAD (96 atoms): 643 s on 16 vCPUs (AMD EPYC).", "rev-vdW-DF2 search for a saddle and its ends in our DFT code, with the learned potential PET-MAD choosing the steps (96 atoms): 1,104 s on 16 vCPUs (Intel Xeon).", "rev-vdW-DF2 relaxation of a slab in our DFT code (84 atoms): 23 s on 16 vCPUs (AMD EPYC).", "rev-vdW-DF2 single point on a slab in our DFT code, with a search for lower electronic states, 3 runs (84 to 96 atoms): 23 to 324 s each on 16 vCPUs (AMD EPYC).", "r²SCAN+rVV10 single point on a slab in our DFT code, with a search for lower electronic states, 2 runs (84 to 96 atoms): 89 to 196 s each on 16 vCPUs (AMD EPYC).", "optB88-vdW single point on a slab in our DFT code, with a search for lower electronic states, 2 runs (84 to 96 atoms): 34 to 57 s each on 16 vCPUs (AMD EPYC, Intel Xeon).", "RPBE single point on a slab in our DFT code, with a search for lower electronic states, 2 runs (84 to 96 atoms): 37 to 54 s each on 16 vCPUs (AMD EPYC, Intel Xeon).", "searches for saddles and their ends with a learned potential, and not DFT (96 atoms): 22 s on one shared H100.", "rev-vdW-DF2 force constants of an adsorbate by finite differences in our DFT code, 2 runs (96 atoms): 557 to 1,985 s each on 16 vCPUs (AMD EPYC, Intel Xeon)."]}